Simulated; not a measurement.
{"formula": "Ba2YTaO6", "space_group": "I4/m", "property": "point defect", "of": {"defect": "F on O's site", "site": ["O", "8h", 0.2394, 0.29, 0]}, "method": {"name": "HSE06 supercell at one k-point, with the atoms held where r²SCAN left them after a search in PBEsol, and corrected for its size", "program": "VASP 6.6.1, with our DFT code for the band gap and the permittivities, and pydefect 0.10.1 for the correction"}, "notes": ["Charges from +1 to −1 were calculated, in a supercell of 60 atoms whose images lie 10.3 Å apart. There, at one mean-value k-point, away from Γ, VASP relaxed eleven defect structures with PBEsol, and then, with r²SCAN, the best at each charge that the defect held. A relaxation stops, often at its first step in the second functional, once it is predicted to gain under 4 meV more in the first or 8 meV in the second, and that gain is counted. One that runs out of steps may have up to 50 meV left. The size correction (after Kumagai and Oba) uses a static permittivity of 34 to 36 by axis. Of two sites it is on the one that is lowest at a charge of +1, by 0.03 eV in PBEsol. Its other charges were started only there, and on another site its levels may differ.", "Only the nearest neighbours are listed, so longer bonds may be left out.", "A shallow level's depth isn't the hybrid's own, since the model takes its mass and permittivity from the study in r²SCAN. In such a compound of Ta, HSE06's gap may be too wide as well as too narrow, and the levels' depths err with it.", "The remaining notes are on the crystal's structure and ground state.", "In a wide-gap oxide of Ti, V, Nb, Ta, Mo or W, the gap in r²SCAN is typically 0 to 15% below the measured edge of absorption, by our tests."], "caution": "Some of these results are doubtful; see the notes after them.", "structure": {"cell": {"a": 5.965, "c": 8.48}, "sites": [["Ba", "4d", 0, 0.5, 0.25], ["Y", "2a", 0, 0, 0], ["Ta", "2b", 0, 0, 0.5], ["O", "4e", 0, 0, 0.2645], ["O", "8h", 0.2394, 0.29, 0]], "relaxed_in": "r²SCAN", "starting_structure": "a calculated one from the Materials Project"}, "values": {"host_band_gap_eV": 5.06, "stable_charges": [1, 0], "further_charges_may_be_stable": true, "transition_levels": [{"charges": "+1/0", "above_valence_band_eV": 5.06, "below_conduction_band_eV": 0.0, "kind": "shallow donor"}]}, "ground_state": {"method": "r²SCAN", "program": "our DFT code", "energy_above_hull_meV_per_atom": 0, "magnetic_order": "none"}, "notes_on_the_results": {"notes": ["VASP then ran HSE06 on two of the defect's structures and on the perfect cell, with the atoms held. Those are the states that were stable in r²SCAN or might become so, and the hybrid hasn't tested any other charge. The valence-band top is the perfect cell's highest level, moved by r²SCAN's step from its k-point to the true top, and the gap of 5.1 eV is HSE06's by our DFT code. These values leave out spin–orbit coupling, which narrows the ground state's gap by 0.07 eV.", "As the Fermi level rises through the gap, the defect's charge goes from +1 to 0. (+1/0) is shallow: no deeper state of its electron was found, and a hydrogen-like model with a calculated band mass of 0.74 free-electron masses binds it by under 0.01 eV. No negative state was found to be stable in the gap (but no starting structure put a second electron into the first one's distortion).", "Counting from the valence-band top, the study from r²SCAN's energies, in the same gap, has (+1/0) at 4.88 eV. That study's energy at a charge of 0 isn't plain r²SCAN's, whose self-interaction tends to spread a carrier. The trapped electron's energy is taken from its orbital, as calculated in the same structure without that carrier.", "At a charge of +1, it has 1 Ta at 2.22 Å, 1 Y at 2.27 Å and 2 Ba at 2.90 Å, where O had 1 Ta at 2.00 Å, 1 Y at 2.24 Å and 2 Ba at 2.85 Å.", "At a charge of 0, HSE06 leaves a force of 0.8 eV/Å, net of any in the perfect cell, on an atom of a localised state that misses being stable by 0.22 eV, so that state might gain up to some tenths of an eV by relaxing.", "At a charge of −1 the extra electrons spread widely from each of the search's usual starting structures that settled in PBEsol, whose conduction band lies too low. So four distorted starting structures were relaxed again at a k-point where that band lies 0.10 eV higher. None gave a settled structure with those electrons localised in the gap. A DX centre isn't ruled out."], "on_the_method": {"known_error": "Twenty donors' levels were 0.13 eV from measured ones on average, but the eight deeper than 0.1 eV were 0.3 off and the worst 1.2."}}, "run_times": {"this_property": ["Our DFT code, HSE06 single point with band energies (10 atoms, 4×4×4 k-mesh, bands at 2 k-points): 33 s on 16 vCPUs (Intel Xeon).", "Our DFT code, r²SCAN single point with band energies (10 atoms, 5×5×5 k-mesh, bands at 4 k-points): 14 s on 4 vCPUs (Intel Xeon).", "Our DFT code, r²SCAN DFPT Γ-point phonons, permittivity and Born charges with their ground state (10 atoms, 4×4×4 k-mesh, further k-points of its own for the field's response): 20 s on 16 vCPUs (AMD EPYC).", "pydefect, finite-size charge corrections, 14 runs: 2 to 3 s each on 4 vCPUs (AMD EPYC), summing to 33 s.", "Its runs, timed or not, include those on the perfect crystal, and the semilocal search for the defect's structures."]}}